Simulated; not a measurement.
{"formula": "LiMn2O4", "space_group": "C2/m", "property": "surface energy and band edges", "of": {"face": "(1 0 0)", "terminations": ["half a plane of Li, with 2 O at 0.74 Å beneath it as cut", "half a plane of Li, with Mn2O4 at 1.19 Å beneath it as cut"]}, "method": {"name": "r²SCAN+U (U = 1.7 eV on Mn) on a slab", "program": "dft"}, "notes": ["The cut leaves half of one plane on each side, and a face that ends in a whole plane can have very different values.", "The cut breaks 12.3 Mn–O (1.94 to 2.20 Å) and 6.1 Li–O (1.97 to 1.99 Å) bonds per nm², for the two new faces together.", "The slab's two sides differ, so its energy and stress are their means, and any pair of numbers is in the order of the terminations.", "In the slab, the orbitals that have a U started from the crystal's own filling. The free atoms were slightly shaken. The outer ions' other fillings weren't searched, and one may lie lower.", "The slab is bare and stoichiometric. A learned potential (PET-OMat) chose its cut and starting positions, from which r²SCAN+U relaxed it, with its middle held.", "The remaining notes are on the crystal's structure and ground state.", "In our tests on oxides, the gap in r²SCAN with a U missed measured ones by 0.5 eV on average, and was about as often too wide as too narrow.", "r²SCAN+U can choose the wrong magnetic order, or give one to a crystal that really has none.", "With a U, an order of the d orbitals can distort a crystal far more than it really does."], "caution": "Some of these results are doubtful; see the notes after them.", "values": {"mean_surface_energy_J_per_m2": null, "ionisation_energy_eV": null, "electron_affinity_eV": null}, "structure": {"cell": {"a": 10.359, "b": 5.682, "c": 5.727, "beta": 123.2}, "sites": [["Li", "4i", 0.3878, 0, 0.6369], ["Mn", "2a", 0, 0, 0], ["Mn", "2c", 0, 0, 0.5], ["Mn", "4e", 0.25, 0.25, 0], ["O", "4i", 0.2518, 0, 0.2223], ["O", "4i", 0.2529, 0, 0.7818], ["O", "8j", 0.0271, 0.2264, 0.7763]], "relaxed_in": "r²SCAN+U (U = 1.7 eV on Mn)", "starting_structure": "a measured one from the Crystallography Open Database", "slab": {"atoms": 84, "thickness_A": 13.0, "surface_cell": {"a": 8.07, "b": 8.07, "gamma": 89.5}}}, "ground_state": {"method": "r²SCAN+U", "program": "dft", "energy_above_hull_meV_per_atom": 3, "magnetic_order": "ferrimagnetic"}, "notes_on_the_results": {"notes": ["The slab, or the cell that it's set against, may not have kept the crystal's state of spins and orbitals. So its figures are unreliable, and none is given as a value.", "The remaining notes are on the crystal's structure and ground state.", "The crystal's structure is within 0.1 Å of space group Imma.", "The crystal's relaxation began in space group Fd-3m with 14 atoms in the primitive cell, and didn't keep that symmetry."], "on_the_method": {"known_error": "None applies, since it gives no value."}}, "run_times": {"this_property": ["The learned potential PET-OMat, first guess at the structure, which DFT may not use (14 atoms): 11 s on 4 vCPUs (AMD EPYC).", "The learned potential PET-OMat, screening and relaxations of candidate slabs, 3 runs (at most 96 atoms): from 1.9 min (1 face) to 8.1 min (12 faces) on 16 vCPUs, summing to 12 min.", "r²SCAN+U single point, 26 runs (spin-polarised): from 10 s (14 atoms, 200 k-points) to 58 min (140 atoms, 16 k-points, cell with vacuum) on 16 vCPUs, summing to 2.1 h.", "r²SCAN+U single point (140 atoms, 49 k-points, spin-polarised, cell with vacuum): 19 min on 32 vCPUs (Intel Xeon).", "r²SCAN+U relaxation in a fixed cell, 14 runs (spin-polarised): from 49 s (14 atoms, 200 k-points, 8 steps) to 43 min (140 atoms, 12 k-points, cell with vacuum, 9 steps) on 16 vCPUs (Intel Xeon), summing to 1.9 h.", "r²SCAN+U single point with band energies, 4 runs (spin-polarised, cell with vacuum): from 6.2 min (70 atoms, 25 k-points, bands at 38 k-points) to 21 min (140 atoms, 15 k-points, bands at 22 k-points) on 16 vCPUs, summing to 43 min.", "r²SCAN+U single point with band energies, 2 runs (14 atoms, bands at 1 k-point, spin-polarised): 13 s (48 k-points) and 20 s (5×5×5 k-mesh) on 4 vCPUs (Intel Xeon).", "HSE06 single point with band energies (14 atoms, 48 k-points, bands at 5 k-points, spin-polarised): 26 s on 16 vCPUs (AMD EPYC).", "HSE06 single point, 2 runs (42 atoms, 9 k-points, spin-polarised, cell with vacuum): 17 to 31 min each on 16 vCPUs (Intel Xeon).", "HSE06 single point, 2 runs (84 atoms, 6 k-points, spin-polarised, cell with vacuum): 85 min to 1.8 h each on 32 vCPUs (Intel Xeon).", "Together these used 206 vCPU-hours.", "These runs were for 6 cuts of its faces together."]}}